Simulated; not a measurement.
{"formula": "AgGaSe2", "space_group": "I-42d", "property": "point defect", "of": {"defect": "N on Se's site"}, "method": {"name": "r²SCAN supercell at one k-point, searched from several starting structures in PBEsol, corrected for its size, and set against HSE06's band edges", "program": "VASP 6.6.1, with our DFT code for the band edges and the permittivity, and pydefect 0.10.1 for the correction", "known_error": "Twenty-four acceptors' levels were 0.26 eV from measured ones on average, and mostly too deep; formation energies were 0.5 eV off for Schottky and Frenkel pairs, nearly all in halides, and a like calculation of neutral oxygen vacancies was 0.8 eV off."}, "notes": ["N₂ is taken as no richer than at 1000 K and 1 bar, and all else is at 0 K.", "Only the nearest neighbours are listed, so longer bonds may be left out.", "The remaining notes are on the crystal's structure and ground state.", "r²SCAN puts Cu's and Ag's filled d levels too high, so such a compound's gap is typically 0.6 to 1.1 eV too narrow, and can close."], "caution": "Some of these results are doubtful; see the notes after them.", "values": {"host_band_gap_eV": 1.4, "stable_charges": [0, -1], "further_charges_may_be_stable": true, "transition_levels": [{"charges": "0/-1", "above_valence_band_eV": null, "below_conduction_band_eV": null}], "formation_energy_with_fermi_level_at_valence_band_top_eV": {"+1": 3.94, "0": null, "-1": 3.24}, "formation_energy_with_fermi_level_in_mid_gap_eV": 2.54, "growth_for_these_energies": {"favours_the_defect": "most", "chemical_potentials_from_elements_at_0_K_eV": {"N": -1.03, "Se": -0.78}, "in_equilibrium_with": ["elemental Ag", "N₂ gas at 1000 K and 1 bar", "solid GaSe from the Materials Project"]}}, "structure": {"cell": {"a": 6.016, "c": 10.995}, "sites": [["Ag", "4a", 0, 0, 0], ["Ga", "4b", 0, 0, 0.5], ["Se", "8d", 0.2823, 0.25, 0.125]], "relaxed_in": "r²SCAN", "starting_structure": "a measured one from the Crystallography Open Database"}, "ground_state": {"method": "r²SCAN", "program": "our DFT code", "energy_above_hull_meV_per_atom": 0, "magnetic_order": "none"}, "notes_on_the_results": {"notes": ["Charges from +3 to −1 were calculated, in a supercell of 48 atoms whose images lie 11.0 Å apart. There, at one mean-value k-point, away from Γ, VASP relaxed 13 defect structures with PBEsol, and then, with r²SCAN, the best at each charge that the defect held. A relaxation stops, often at its first step in the second functional, once it is predicted to gain under 4 meV more in the first or 8 meV in the second, and that gain is counted. One that runs out of steps may have up to 50 meV left. The size correction (after Kumagai and Oba) uses a static permittivity of 10.6.", "Aligned by the mean electrostatic potential, HSE06's valence-band top lies 0.36 eV below r²SCAN's, and its conduction-band bottom 0.22 eV above r²SCAN's, whose gap is 0.81 eV with the supercell's settings. Unless it is said below, a deep level stays put while those edges move, so its depth changes by that edge's shift.", "The level (0/−1) isn't settled: at a charge of 0, the search for a trapped hole found only one that has at most a quarter of its orbital on any one atom, and whose depth this method can't give. It isn't known whether the defect can turn positive.", "At a charge of −1, it has 2 Ga at 1.89 Å and 2 Ag at 2.26 Å, where Se had 2 Ga at 2.42 Å and 2 Ag at 2.65 Å, and lies 0.3 Å off the site.", "At a charge of +1 it or the atoms near it can rearrange, but the best such structure that was found misses being stable by 0.75 eV where it comes nearest: it has 2 Ga at 1.96 Å, 1 Se at 2.01 Å and 1 Ag at 2.30 Å, where Se had 2 Ga at 2.42 Å and 2 Ag at 2.65 Å, and lies 1.0 Å off the site, and one Se atom has moved 1.2 Å towards the defect's site.", "These further numbers aren't settled. By r²SCAN's own states, at +3, +2, +1, 0 and −1, (0/−1) lies 0.08 eV inside the valence band. A carrier in a wide orbital is counted from its band edge there, and moves with it from r²SCAN to HSE06. The energy of a hole in a wide orbital depends on the cell. At its one k-point, the perfect crystal's highest filled level lies 0.25 eV below the valence-band top. At a charge of 0 the search for a trapped hole found one that is bound by 0.21 eV, but only 21% of it lies on its leading atom. The distortion that traps the hole costs 0.16 eV, so that its light would peak at 1.03 eV.", "These numbers aren't settled, and are only for information. With the Fermi level at the valence-band top, the formation energy came out at 3.19 eV or less at a charge of 0. A bound isn't a run's energy, but that of the next charge with a weakly bound carrier added.", "With the Fermi level at the valence-band top, the formation energy is 5.10 eV at a charge of +3 and 4.39 eV at +2. By these runs those charges are never stable, and in a larger cell the defect may not keep them."]}, "run_times": {"this_property": ["Our DFT code, r²SCAN single point (8 atoms, 75 k-points): 5 s on 4 vCPUs (Intel Xeon 6975P-C).", "Our DFT code, HSE06 single point with band energies (8 atoms, 75 k-points, bands at 2 k-points): 47 s on 16 vCPUs (AMD EPYC).", "Our DFT code, r²SCAN single point with band energies (8 atoms, 5×5×5 k-mesh, bands at 4 k-points): 12 s on 4 vCPUs (AMD EPYC).", "Our DFT code, r²SCAN DFPT Γ-point phonons, permittivity and Born charges with their ground state (8 atoms, 5×5×5 k-mesh, 5×5×5 k-mesh for the density and further k-points of its own for the field's response): 45 s on 16 vCPUs (AMD EPYC).", "pydefect, finite-size charge corrections, 18 runs: 2 to 4 s each on 4 vCPUs (AMD EPYC), summing to 42 s.", "Its runs, timed or not, include those on the perfect crystal, and any on an element, but not those behind its hull of competing phases."]}}